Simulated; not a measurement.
{"formula": "Tl2NpO2F4", "space_group": "C2/m", "property": "relaxed structure and formation energy", "method": {"name": "r²SCAN+U (U = 1 eV on Np)", "program": "dft", "known_error": "On 18 oxides and halides of Np and Pu in our tests, each left out of the fit of its elements' energies, it missed measured formation enthalpies by 0.04 eV per atom on average, but, partly against estimated enthalpies, it put some halides 0.05 to 0.27 too low."}, "notes": ["A learned potential took the relaxation's first steps, and DFT finished it. No distortion of lower symmetry was looked for, except any that an order of spins or orbitals brings, so the crystal may be unstable against one.", "The values with spin–orbit coupling rest on a further run, with no atom moved and the spins started along c. All the others leave it out.", "The hull is built from a list of measured and predicted phases of these elements, in the same method. Most of those were relaxed by a learned potential and then loosely by DFT, which in a few left the potential's cell as it was.", "The energies of the metals with a U, and of O₂, F₂ and Cl₂, each have a shift that is fitted to measured formation enthalpies.", "In our tests on halides, partly against estimated enthalpies, the method favoured trivalent Np too much, by up to 0.25 eV per atom, which bears on the energy above the hull.", "The formation energy is relative to hcp Tl, Np's fitted energy, O₂'s fitted energy and F₂'s fitted energy.", "Our list of phases has no other structure of this formula, so none was compared.", "The moments on neptunium are the spins alone, without the orbital moment, which opposes the spin and is usually as large or larger. The real moments on neptunium, and their order, may be quite different, or they may vanish.", "Neptunium has no stable isotope, so this crystal is radioactive.", "The formation energy isn't corrected for spin–orbit coupling.", "In our tests on NpO₂ and PuO₂, the gap in r²SCAN+U was 0.9 to 1.4 eV too narrow (against the measured gaps in McCleskey et al., J. Appl. Phys. 113, 013515, 2013).", "With spin–orbit coupling a gap in r²SCAN+U is usually too narrow, so it needn't be nearer the real one than the gap without.", "r²SCAN+U can choose the wrong magnetic order, or give one to a crystal that really has none."], "caution": "Some of these results are doubtful; see the notes after them.", "values": {"formation_energy_eV_per_atom": -2.656, "energy_above_hull_meV_per_atom": 3, "band_gap_eV": 2.45, "gap_is_direct": false, "least_direct_gap_eV": 2.51, "density_g_per_cm3": 7.79, "volume_Å3_per_atom": 17.84, "magnetic_order": "ferromagnetic", "kind_of_order_is_decided_in_this_method": false, "net_moment_μB_per_formula_unit": 1.0, "band_gap_with_spin_orbit_eV": 2.04, "dimensions_of_bonding": 3, "is_polar": false, "nearest_neighbours_Å": {"Np–O": 1.79, "Np–F": 2.19, "Tl–F": 2.72}, "neighbours": {"Tl": "8 F (2 at 2.72 and 6 at 3.08 to 3.25 Å) and 3 O (1 at 2.93 and 2 at 3.23 Å) [1 more O at 3.49 Å]", "Np": "2 O at 1.79 Å (180° apart) and 4 F at 2.19 Å [NpO₂F₄ octahedron, uneven bonds, angles 86 to 94°]", "O": "1 Np at 1.79 Å and 1 Tl at 2.93 Å", "F": "1 Np at 2.19 Å and 4 Tl (1 at 2.72 and 3 at 3.08 to 3.25 Å)"}, "shortest_distances_of_other_pairs_Å": {"Tl–Tl": 3.79, "Tl–Np": 3.93}, "lowest_mixture_of_other_formulas": [{"formula": "TlNpF5", "space_group": "P2_1/c", "share_of_atoms": 0.467, "formation_energy_eV_per_atom": -3.431, "structure_is_by_analogy": true}, {"formula": "Tl3NpO2F5", "space_group": "I4_1/a", "share_of_atoms": 0.244, "formation_energy_eV_per_atom": -2.531, "structure_is_by_analogy": true}, {"formula": "Tl2O3", "space_group": "Ia-3", "share_of_atoms": 0.167, "formation_energy_eV_per_atom": -0.872, "structure_is_from": "the Materials Project"}, {"formula": "Tl2Np2O7", "space_group": "Imma", "share_of_atoms": 0.122, "formation_energy_eV_per_atom": -2.406, "structure_is_by_analogy": true}], "energy_above_that_mixture_meV_per_atom": 3}, "structure": {"cell": {"a": 10.507, "b": 6.352, "c": 4.815, "beta": 91.72}, "sites": [["Tl", "4i", 0.3383, 0, 0.6642], ["Np", "2a", 0, 0, 0], ["O", "4i", 0.1374, 0, 0.2285], ["F", "8j", 0.0878, 0.253, 0.7633]], "relaxed_in": "r²SCAN+U (U = 1 eV on Np)", "before_relaxation": {"source": "a calculated one from the Alexandria database", "space_group": "C2/m", "cell": {"a": 10.765, "b": 6.441, "c": 4.982, "beta": 92.36}, "sites": [["Tl", "4i", 0.3352, 0, 0.6445], ["Np", "2a", 0, 0, 0], ["O", "4i", 0.137, 0, 0.2298], ["F", "8j", 0.0869, 0.2466, 0.7709]]}}, "notes_on_the_results": {"notes": ["The lowest orders that were compared lie within 1 meV per magnetic atom of each other, so in this method the crystal would order only below about 10 K, if at all, unless other pairs of spins couple more strongly.", "Through its 3 O and 8 F, Tl shares faces with 4 Tl and 2 Np, edges with 4 Tl and 1 Np, and corners with 6 Tl and 3 Np. Through its 2 O and 4 F, Np shares faces with 4 Tl, edges with 2 Tl, and corners with 6 Tl.", "The relaxed crystal is itself among the listed phases, one from Alexandria.", "The magnetic order is undecided, since the lowest states are too close to rank with confidence.", "Occupations of the f shells' natural orbitals, out of 1 for each spin, with U = 1 eV on Np: Np, majority 1.00, 0.62, 0.27 × 2, 0.12, 0.11, 0.05 and minority 0.57, 0.24 × 2, 0.10, 0.09, 0.05, 0.00. These 5f orbitals are found without spin–orbit coupling, which would mix them, so the real states are combinations of them.", "The electrons with a U may settle in several states, and this is the lowest that a search found in this cell.", "The band gap is indirect, from Γ to the zone-boundary point k = (0.5, 0.5, −0.5). Both edges of the gap belong to the majority spin. The least direct gap within one spin lies at the zone-boundary point k = (0.5, 0.5, −0.5). Here k is in the reciprocal axes of the conventional cell."]}, "run_times": {"relaxation_and_ground_state": ["The learned potential PET-OMat, first guess at the structure, which DFT may not use (9 atoms): 6 s on 4 vCPUs (Intel Xeon).", "r²SCAN+U single point, 14 runs: from 6 s (9 atoms, 36 k-points, light settings) to 52 s (18 atoms, 24 k-points, spin-polarised, light settings) on 4 vCPUs, summing to 3.7 min.", "r²SCAN+U single point (9 atoms, 50 k-points, spin-polarised): 9 s on 16 vCPUs (AMD EPYC).", "r²SCAN+U search for the lowest filling of the orbitals, 2 runs (9 atoms, 18 k-points, spin-polarised, light settings): 6 to 10 s each on 4 vCPUs (AMD EPYC).", "r²SCAN+U relaxation, 4 runs (spin-polarised): from 19 s (9 atoms, 240 k-points, 2 steps) to 37 s (18 atoms, 120 k-points, 2 steps) on 16 vCPUs, summing to 1.9 min.", "r²SCAN+U single point with band energies, 3 runs (9 atoms, 240 k-points, spin-polarised): from 11 s (bands at 57 k-points) to 22 s (bands at 15 k-points) on 16 vCPUs, summing to 45 s.", "r²SCAN+U single point with band energies (9 atoms, 36 k-points, bands at 16 k-points, spin-polarised): 22 s on 4 vCPUs (Intel Xeon).", "r²SCAN+U+SOC single point with band energies, 2 runs (9 atoms, 36 k-points): 27 s (bands at 16 k-points) and 2.3 min (with a search for the band edges over many further k-points) on 16 vCPUs (Intel Xeon).", "Together these used 1.8 vCPU-hours."]}}